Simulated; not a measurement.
{"formula": "Ni8SiP2", "space_group": "Immm", "property": "optical response and colour of a metal", "method": {"name": "r²SCAN", "program": "dft", "known_error": "In our tests on 21 metals, its reflectance near 633 nm missed the measured one by 4 percentage points in the median, but by 19 to 28 in copper, TiN and AuAl₂, and in an earlier test by 38 in VN."}, "notes": ["The spectrum is that of independent particles, without local fields or spin–orbit coupling. The free electrons' damping isn't calculated, but taken as 0.1 eV. The transitions between bands are smeared by 0.1 eV, and their lifetimes, which would smooth peaks and dips, are left out.", "A reflectance is a flat surface's at normal incidence, and the colour is that of its mirror reflection in daylight. They and ε are means over polarisations. The film is free-standing and has that mean ε, and the sunlight is AM1.5G. The sphere is far smaller than the wavelength, and a value for a range is a mean over photon energy.", "The lowest plasmon is taken as the first energy at which ε₁ rises through zero with an ε₂ under 2, or under 5 if that zero is sharp. The strongest peak of energy loss can lie far higher. Over 8 eV ε₁ often grazes zero, so the plasmon can be many eV wide, and another zero could have counted. Its energy hasn't been tested against measurement."], "structure": {"cell": {"a": 3.525, "b": 6.28, "c": 10.625}, "sites": [["Ni", "4g", 0, 0.3044, 0], ["Ni", "4i", 0, 0, 0.1399], ["Ni", "8l", 0, 0.222, 0.3333], ["Si", "2b", 0, 0.5, 0.5], ["P", "4j", 0.5, 0, 0.3205]], "relaxed_in": "r²SCAN", "starting_structure": "a calculated one from the Alexandria database"}, "values": {"unscreened_plasma_energy_of_free_electrons_eV": 3.29, "least_unscreened_plasma_energy_over_polarisations_eV": 2.65, "polarisation_of_plasmon_and_onset": "along b", "lowest_plasmon_eV": 20.61, "interband_onset_eV": null, "reflectance_percent": {"450 nm": 47, "550 nm": 56, "633 nm": 62, "650 nm": 63}, "permittivity_at_633_nm": {"ε1": -7.8, "ε2": 18}, "interband_ε2": {"0.5 eV": 61, "0.75 eV": 63, "1 eV": 41, "1.25 eV": 37, "1.5 eV": 32, "2 eV": 17, "3 eV": 9.8, "5 eV": 7.5}, "plasmonic_quality_−ε1/ε2_at_633_nm": 0.42, "colour_CIELAB": {"L*": 80, "a*": 1, "b*": 9, "C*": 9}, "sunlight_absorbed_by_an_opaque_piece_percent": 40, "daylight_through_a_10_nm_film_percent": 28, "width_of_hyperbolic_range_eV": 0.0, "absorption_of_a_small_sphere_in_water_um2_per_um3": {"400 to 700 nm": 20, "700 to 1350 nm": 4.2}, "mean_interband_ε2_from_800_to_2500_nm": 47}, "ground_state": {"method": "r²SCAN", "program": "dft", "energy_above_hull_meV_per_atom": 57, "magnetic_order": "none"}, "notes_on_the_results": {"notes": ["The free electrons' plasma energy is 3.29 eV (2.7 along a, 4.0 along b and 3.1 along c). The plasmon is given for light polarised along b, where the crystal conducts best. That polarisation's ε₁ first rises through zero at 2.88 eV, but with an ε₂ of 10 that is too damped to count as a plasmon. The lowest zero that is sharp, or has little loss, is the plasmon at 20.61 eV.", "For light polarised along b, the ε₂ of the transitions between bands is already over 1 at 0.3 eV, the lowest energy that is looked at, so no onset is given. A clear window, in which it stays under 1 just above the plasmon, is looked for only where the plasmon lies under 5 eV.", "At 633 nm, depending on the polarisation, it reflects 58% along a, 64% along b and 63% along c, a contrast of 6 points.", "The absorption of a small sphere of it in water has no strong, clear peak between 0.5 and 5 eV, but rises to 52 μm² per μm³ by 5 eV. The sphere's plasmon needs ε₁ near −3.5 and a small ε₂.", "From 4.17 eV to 4.79 eV, ε₁ is negative for one polarisation and positive for another, and that is the widest of several such stretches. But to count as hyperbolic it has to be larger in size than ε₂ in both, and no such range is 0.05 eV wide. Within that stretch it comes nearest at 4.48 eV, where ε is 1.3 + 8.3i along a, −0.82 + 8.2i along b and 2.1 + 8.7i along c."]}, "run_times": {"this_property": ["r²SCAN single point with independent-particle optics (11 atoms, 480 k-points, 240-point k-mesh for the optics, 160 bands, k·p interpolation between the k-points): 97 s on 4 vCPUs (AMD EPYC)."]}}